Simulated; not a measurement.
{"material": "amorphous Ge₄₉Se₄₀Te₁₁", "nominal_atomic_percent": {"Ge": 49.0, "Se": 40.0, "Te": 11.0}, "how_its_cells_were_made": "A learned potential (a NEP) cooled 6 melts of about 100 atoms (starting temperature 1200 K) at 0.7 K/ps, under 0.3 GPa, and another, PET-MAD, annealed them. VASP, in r²SCAN+rVV10 without spin, then relaxed each glass's atoms and volume at 0 K. The melts were cooled under a load, which was chosen to bring six trial glasses near their measured densities. So fast a quench leaves more disorder than a real glass has, and the composition may really crystallise or unmix.", "cell": "Number 1 of 6. One cell's values scatter about the glass's.", "atoms_in_the_cell": {"Ge": 49, "Se": 40, "Te": 11}, "structure": {"method": "A learned potential's quench, last relaxed in r²SCAN+rVV10 by our DFT code.", "cubic_cell_side_angstrom": 14.003, "positions_angstrom": {"Ge": [[2.28, 11.77, 9.01], [5.54, 4.49, 13.75], [8.44, 11.93, 12.76], [12.84, 5.97, 0.05], [12.78, 13.47, 13.5], [1.32, 8.61, 10.81], [0.97, 9.1, 13.24], [3.67, 2.74, 4.28], [2.48, 4.78, 3.23], [9.41, 7.14, 12.37], [0.92, 7.94, 7.24], [5.95, 8.43, 4.67], [13.27, 10.01, 0.92], [11.32, 4.94, 9.55], [5.76, 0.6, 11.18], [8.87, 3.55, 4.69], [11.33, 11.21, 7.88], [7.8, 13.35, 8.22], [8.03, 4.7, 6.77], [8.56, 6.26, 1.84], [2.65, 0.32, 11.59], [9.13, 1.18, 5.47], [2.29, 9.65, 2.18], [12.4, 7.07, 10.05], [6.97, 8.82, 13.93], [0.76, 2.66, 6.75], [8.91, 7.83, 8.48], [1.41, 1.22, 1.58], [9.63, 11.97, 1.89], [11.41, 2.14, 1.01], [3.4, 11.0, 5.86], [1.2, 7.28, 2.55], [13.86, 2.22, 10.39], [12.37, 1.95, 7.05], [5.55, 5.0, 6.42], [8.45, 0.5, 0.06], [2.47, 0.85, 6.56], [3.63, 7.55, 7.42], [12.7, 10.65, 5.64], [4.17, 7.32, 12.47], [12.86, 0.46, 8.98], [11.27, 8.78, 8.53], [5.52, 2.25, 2.81], [7.55, 9.29, 10.09], [13.29, 2.95, 3.96], [7.56, 13.32, 4.81], [8.24, 10.86, 4.94], [7.61, 3.05, 13.52], [7.26, 12.77, 10.59]], "Se": [[11.46, 11.36, 0.12], [9.32, 4.91, 13.77], [11.96, 7.71, 12.34], [4.17, 6.54, 5.04], [7.24, 2.49, 11.14], [0.46, 9.96, 9.06], [5.99, 13.28, 6.67], [3.61, 8.57, 10.37], [5.88, 10.96, 9.88], [1.14, 2.01, 12.41], [3.9, 0.97, 9.68], [9.14, 8.58, 0.81], [0.54, 11.33, 2.4], [9.42, 10.08, 11.29], [0.68, 6.43, 10.23], [4.46, 0.0, 13.1], [11.46, 0.54, 5.34], [4.5, 2.78, 6.52], [1.28, 6.78, 0.03], [6.29, 11.03, 13.72], [8.88, 11.21, 7.4], [4.13, 3.05, 1.0], [12.1, 8.27, 6.31], [1.47, 9.43, 5.39], [4.21, 4.92, 11.87], [6.66, 7.68, 11.79], [10.68, 0.74, 12.84], [1.28, 12.47, 11.18], [13.06, 0.38, 1.88], [2.44, 0.63, 4.0], [2.98, 10.12, 13.92], [1.26, 3.48, 8.98], [9.71, 0.65, 2.19], [5.19, 9.45, 6.86], [4.99, 5.91, 8.57], [8.88, 1.42, 7.86], [0.61, 3.58, 1.9], [10.54, 10.94, 3.95], [7.29, 3.83, 2.84], [11.91, 3.39, 11.24]], "Te": [[5.81, 6.84, 1.31], [4.39, 10.64, 3.31], [11.0, 4.37, 3.38], [12.42, 7.86, 2.16], [0.45, 13.08, 7.37], [6.2, 13.75, 2.57], [8.43, 7.2, 5.95], [11.32, 4.35, 7.03], [8.82, 5.58, 9.95], [11.25, 12.73, 10.02], [0.74, 4.96, 5.4]]}}, "density": {"method": "The volume that VASP's r²SCAN+rVV10 gave after the learned potential's quench.", "known_error": "It was about 4% under the measured density in 32 chalcogenide glasses and films.", "g_per_cm3": 4.91}, "thermal_conductivity": {"method": "Calculated by the harmonic theory of Allen and Feldman, in r²SCAN+rVV10 without spin, by our plane-wave PAW DFT code. That relaxed the cell's atoms again at its volume, to 0.003 eV/Å, and found its force constants by perturbation theory, at 300 eV and Γ. They were interpolated to 4×4×4 wavevectors, with the long-ranged forces of the Born charges. A mode's diffusivity sums its couplings to the others by the heat flux, and we gave that sum's delta function a Gaussian's standard deviation of 0.39 meV, which is four spacings of the lower half of the modes. The modes have Bose–Einstein statistics, and the structure is frozen at every temperature. Anharmonicity, the long free paths of sound waves, any electrons' heat and a film's interfaces are left out.", "known_error": "It usually reads low, and it failed its check on changes. For about 35 chalcogenide glasses and films at room temperature, it gave a median of about 0.75 of the measured value, and 0.6 to 1.15 for eight in ten. Most bulk selenides read about 0.7, as did Ge₂Sb₂Te₅, the best-measured film, while one laboratory's films and two Te-rich glasses mostly read high. It followed the changes among bulk Ge–Ga–Se glasses, but among like tellurides it did worse than assuming none. Other temperatures are unchecked, and many such glasses soften or crystallise below 600 K.", "at_300_k_w_per_m_k": 0.184, "along_x_y_and_z_at_300_k_w_per_m_k": [0.189, 0.194, 0.169], "by_temperature_w_per_m_k": {"100 K": 0.164, "150 K": 0.175, "200 K": 0.18, "250 K": 0.182, "300 K": 0.184, "400 K": 0.185, "500 K": 0.186, "600 K": 0.186}}, "dielectric_response": {"method": "Perturbation theory in r²SCAN+rVV10 by our DFT code, on one shifted k-point, with the ions' part from the harmonic modes at Γ. One soft mode can dominate that part in a cell.", "known_error": "These weren't checked against measurements, and defect levels in a quenched cell's gap can inflate them. In 99 chalcogenide cells the electronic constant was a median 6% above that of a method in VASP, and the static one 9%. In this cell, the program warned that the k-points may be too few for this response.", "electronic_dielectric_constant": 12.5, "static_dielectric_constant": 22.2, "mean_born_charges_e": {"Ge": 2.02, "Se": -2.02, "Te": -1.65}}, "run_times": ["r²SCAN+rVV10 relaxation, perturbation theory with a field and Allen–Feldman sums in our DFT code (100 atoms): 946 s on 16 vCPUs (AMD EPYC)."]}